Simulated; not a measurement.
{"formula": "GaAl3Sb4", "space_group": "P-43m", "property": "self-trapping of a carrier as a small polaron", "of": {"carrier": "electron"}, "method": {"name": "r²SCAN+rVV10 supercell at one k-point, searched from several distortions in PBEsol, with the carrier's self-interaction avoided by taking its energy from an orbital of the distorted, neutral cell and its forces from a run with a twentieth of it", "program": "VASP 6.6.1, with our DFT code for the permittivities", "known_error": "In 34 cases in oxides and halides, of which only three were free holes, it agreed with measurement on whether a carrier traps itself."}, "notes": ["A starting distortion around a single atom was calculated for Ga and Al, and for no other element.", "The values leave out spin–orbit coupling.", "The remaining notes are on the crystal's structure and ground state.", "Without spin–orbit coupling, a narrow gap in r²SCAN+rVV10 of a compound of Sb, Te, Hg or Tl can be too wide as well as too narrow.", "With spin–orbit coupling a gap in r²SCAN+rVV10 is usually too narrow, so it needn't be nearer the real one than the gap without."], "structure": {"cell": {"a": 6.146}, "sites": [["Ga", "1a", 0, 0, 0], ["Al", "3c", 0, 0.5, 0.5], ["Sb", "4e", 0.2494, 0.2494, 0.2494]], "relaxed_in": "r²SCAN+rVV10", "starting_structure": "an ordered model of a disordered alloy, made by putting other elements into a structure from the Materials Project or the Crystallography Open Database and relaxing it with the learned potential PET-OMat"}, "values": {"trapping_energy_eV": 0.0}, "ground_state": {"method": "r²SCAN+rVV10", "program": "our DFT code", "energy_above_hull_meV_per_atom": 2, "magnetic_order": "none"}, "notes_on_the_results": {"notes": ["The supercell has 48 atoms, and its images lie 10.6 Å apart. In that cell, at one mean-value k-point, away from Γ, VASP relaxed two starting distortions with PBEsol, in which none bound the electron, and then the likeliest of them with r²SCAN+rVV10. In r²SCAN+rVV10, at that k-point, the undistorted cell's lowest empty orbital is 43% on Sb, 32% on Ga and 25% on Al, counting only what lies within spheres about the atoms, which would miss much of it if it is s-like.", "No self-trapped electron was found. From the likeliest starting structure it spread too far to count as localised in both functionals, even when the forces that it exerts on the atoms were artificially increased. So the trapping energy is given as 0. A large polaron, wider than the cell, isn't ruled out."]}, "run_times": {"this_property": ["Our DFT code, r²SCAN single point, 2 runs (8 atoms): 5 s (54 k-points) and 8 s (256 k-points) on 4 vCPUs (AMD EPYC).", "Our DFT code, r²SCAN single point with band energies, 2 runs (8 atoms, 5×5×5 k-mesh): 6 s (bands at 4 k-points) and 11 s (bands at 36 k-points) on 4 vCPUs (AMD EPYC).", "Our DFT code, r²SCAN DFPT Γ-point phonons, permittivity and Born charges with their ground state (8 atoms, 5×5×5 k-mesh, 7×7×7 k-mesh for the density and further k-points of its own for the field's response): 27 s on 16 vCPUs (AMD EPYC)."]}}